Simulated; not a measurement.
{"formula": "Sr2AgZn4Ga3", "space_group": "P-4m2", "property": "optical response and colour of a metal", "method": {"name": "r²SCAN", "program": "dft", "known_error": "In our tests on 21 metals, its reflectance near 633 nm missed the measured one by 4 percentage points in the median, but by 19 to 28 in copper, TiN and AuAl₂, and in an earlier test by 38 in VN."}, "notes": ["The spectrum is that of independent particles, without local fields or spin–orbit coupling. The free electrons' damping isn't calculated, but taken as 0.1 eV. The transitions between bands are smeared by 0.1 eV, and their lifetimes, which would smooth peaks and dips, are left out.", "A reflectance is a flat surface's at normal incidence, and the colour is that of its mirror reflection in daylight. They and ε are means over polarisations. The film is free-standing and has that mean ε, and the sunlight is AM1.5G. The sphere is far smaller than the wavelength, and a value for a range is a mean over photon energy. The dip is the lowest clear local minimum from 390 to 750 nm, and its place is only rough.", "The lowest plasmon is taken as the first energy at which ε₁ rises through zero with an ε₂ under 2, or under 5 if that zero is sharp. The strongest peak of energy loss can lie far higher. Over 8 eV ε₁ often grazes zero, so the plasmon can be many eV wide, and another zero could have counted. Its energy hasn't been tested against measurement."], "values": {"unscreened_plasma_energy_of_free_electrons_eV": 5.03, "least_unscreened_plasma_energy_over_polarisations_eV": 4.4, "polarisation_of_plasmon_and_onset": "across c", "lowest_plasmon_eV": 11.75, "interband_onset_eV": null, "reflectance_percent": {"450 nm": 56, "550 nm": 65, "633 nm": 61, "650 nm": 60}, "permittivity_at_633_nm": {"ε1": -4.0, "ε2": 19}, "dip_in_reflectance": {"wavelength_nm": 660, "reflectance_percent": 60}, "interband_ε2": {"0.5 eV": 86, "0.75 eV": 43, "1 eV": 30, "1.25 eV": 22, "1.5 eV": 20, "2 eV": 19, "3 eV": 9.8, "5 eV": 4.7}, "plasmonic_quality_−ε1/ε2_at_633_nm": 0.21, "colour_CIELAB": {"L*": 84, "a*": -5, "b*": 7, "C*": 9}, "sunlight_absorbed_by_an_opaque_piece_percent": 34, "daylight_through_a_10_nm_film_percent": 23, "width_of_hyperbolic_range_eV": 0.0, "absorption_of_a_small_sphere_in_water_um2_per_um3": {"400 to 700 nm": 20, "700 to 1350 nm": 5.3}, "mean_interband_ε2_from_800_to_2500_nm": 35}, "structure": {"cell": {"a": 4.414, "c": 10.536}, "sites": [["Sr", "2g", 0, 0.5, 0.2525], ["Ag", "1a", 0, 0, 0], ["Zn", "1c", 0.5, 0.5, 0.5], ["Zn", "1d", 0, 0, 0.5], ["Zn", "2g", 0, 0.5, 0.8699], ["Ga", "1b", 0.5, 0.5, 0], ["Ga", "2g", 0, 0.5, 0.6298]], "relaxed_in": "r²SCAN", "starting_structure": "a calculated one from the Alexandria database"}, "ground_state": {"method": "r²SCAN", "program": "dft", "energy_above_hull_meV_per_atom": 32, "magnetic_order": "none"}, "notes_on_the_results": {"notes": ["The free electrons' plasma energy is 5.03 eV (5.3 across c and 4.4 along c). The plasmon is given for light polarised across c, where the crystal conducts best. That polarisation's ε₁ first rises through zero at 1.88 eV, but with an ε₂ of 21 that is too damped to count as a plasmon. The lowest zero that is sharp, or has little loss, is the plasmon at 11.75 eV.", "For light polarised across c, the ε₂ of the transitions between bands is already over 1 at 0.3 eV, the lowest energy that is looked at, so no onset is given. A clear window, in which it stays under 1 just above the plasmon, is looked for only where the plasmon lies under 5 eV.", "At 633 nm, by axis, ε is 0.51 + 23i across c and −13 + 12i along c. Depending on the polarisation, it reflects 55% across c and 72% along c, a contrast of 16 points by the unrounded values.", "The absorption of a small sphere of it in water has no strong, clear peak between 0.5 and 5 eV, but rises to 115 μm² per μm³ by 5 eV. The sphere's plasmon needs ε₁ near −3.5 and a small ε₂.", "From 1.88 eV to 2.00 eV, ε₁ is negative for one polarisation and positive for another. But to count as hyperbolic it has to be larger in size than ε₂ in both, and no such range is 0.05 eV wide. Within that stretch it comes nearest at 1.96 eV, where ε is 0.51 + 23i across c and −13 + 12i along c."]}, "run_times": {"this_property": ["r²SCAN single point with independent-particle optics (10 atoms, 294 k-points, 147-point k-mesh for the optics, 135 bands, k·p interpolation between the k-points): 1.8 min on 4 vCPUs (AMD EPYC)."]}}